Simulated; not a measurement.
{"formula": "Sr2RuO5", "space_group": "Pnma", "property": "a calculation that gave no result", "of": {"calculation": "a search for hops in a learned potential", "settings": {"ion": "O", "by": "vacancy"}}, "method": {"name": "a search for hops in a learned potential, for the crystal as relaxed in r²SCAN", "program": "UPET 0.3.1, and the DFT code"}, "notes": ["The remaining notes are on the crystal's structure and ground state.", "r²SCAN can choose the wrong magnetic order, or give one to a crystal that really has none."], "caution": "The crystal's structure or ground state is in some doubt; see the notes after the results.", "structure": {"cell": {"a": 7.058, "b": 5.542, "c": 10.857}, "sites": [["Sr", "4c", 0.0351, 0.25, 0.2062], ["Sr", "4c", 0.3136, 0.25, 0.9167], ["Ru", "4c", 0.3091, 0.25, 0.5638], ["O", "4a", 0, 0, 0], ["O", "4c", 0.2266, 0.25, 0.3971], ["O", "4c", 0.4657, 0.25, 0.6987], ["O", "8d", 0.1504, 0.0056, 0.6144]], "relaxed_in": "r²SCAN", "starting_structure": "a calculated one from the Alexandria database"}, "ground_state": {"method": "r²SCAN", "program": "dft", "energy_above_hull_meV_per_atom": 14, "magnetic_order": "antiferromagnetic"}, "notes_on_the_results": {"notes": ["No barrier is given for O by vacancies, since the search in the learned potential failed to reach the saddle of a hop that may decide the barrier. So DFT had no sound path to calculate. The search ran in the learned potential PET-OMat, in a supercell of 128 atoms that repeats every 12.9 Å, with the crystal's lattice held. The vacancy and its saddles were then relaxed again in a cell of 256 atoms (14.1 Å), whose energies are given. The potential has no notion of charge. In PET-OMat the perfect supercell is slightly unstable: relaxed from small random shifts, its atoms end up to 0.28 Å from their sites, and its energy falls by 1.3 meV per atom, or 0.16 eV in all. The hops are those of the distorted supercell, with one of each kind standing for the rest. The vacancy is spread out, with 4 O atoms off their sites in place of 5, whose sites span 7.78 Å. It is 0.06 eV higher when spread out, with 2 O atoms off their sites in place of 3, whose sites span 3.89 Å; 0.10 eV higher at O1; 0.20 eV higher when split, with one O between two empty sites, O1 and O1, that lie 2.77 Å apart (that O has 1 Ru at 1.80 Å and 2 Sr at 2.52 to 2.56 Å); and 0.57 eV higher when split, with one O between two empty sites, O2 and O4, that lie 2.77 Å apart (that O has 1 Ru at 1.78 Å and 2 Sr at 2.50 Å). A plain vacancy at O2 or O3 or O4 isn't stable. Energies are counted from the vacancy's lowest form. The vacancy's lowest hops are one from the spread-out form on O1/O3/O4 to O1, in which 3 atoms move together, by 2.58, 1.14 and 0.94 Å, with its saddle at 0.28 eV (0.61 in the smaller cell); one from the spread-out form on O1/O3/O3/O4/O4 to O1, in which 5 atoms move, but not in step, by 2.58, 1.40, 1.22, 1.01 and 0.94 Å, at 0.31 eV (0.65 in the smaller cell); one from the spread-out form on O1/O3/O3/O4/O4 to the spread-out form on O1/O3/O4, in which 6 atoms move, but not in step, by 1.40, 1.22, 1.14, 1.01, 0.94 and 0.94 Å, at 0.31 eV (0.64 in the smaller cell); one from the spread-out form on O1/O3/O3/O4/O4 to the spread-out form on O1/O3/O4, in which 7 atoms move, but not in step, by 2.58, 1.69, 1.40, 1.22, 1.14, 1.01 and 0.94 Å, at 0.32 eV (0.65 in the smaller cell); one from the spread-out form on O1/O3/O3/O4/O4 to the spread-out form on O1/O3/O3/O4/O4, in which 8 atoms move, but not in step, by 1.51, 1.40, 1.35, 1.22, 1.01, 1.01, 0.94 and 0.94 Å, at 0.60 eV. Of 80 candidate hops, 15 were followed to a saddle, and 2 of those proved to be several hops in a row. The search dropped 6 of the 80 beforehand, for lying over about 8 eV halfway or for sliding to another resting place. As the potential relaxes them, without DFT, the hops that it followed to a saddle cross the crystal along b at 0.31 eV, which fails a check and may be far off. That figure doesn't count as a value. Halfway along, and roughly relaxed by the potential in the smaller cell, one hop whose saddle wasn't reached lies at 0.19 eV. The search broke down there, so that is no result. Every barrier, place, length and energy here, but the perfect crystal's, comes from structures that the learned potential relaxed and DFT didn't. Fixed settings of the search for hops, unless a run says otherwise: BFGS relaxes the defect's forms to 0.015 eV/Å or for 150 steps, whichever comes first. Each hop is first relaxed halfway along, in up to 5 of the roomiest ways past the atoms in between. Only hops that may bear on a barrier, and a few more, get a band, by one of those ways. Another way gets one only if its middle lies below that band's top, so a lower way can be missed. A band starts with 5 to 9 images between its ends, and has springs of 1 eV/Å² and the improved tangent. FIRE moves it to 0.3 eV/Å or for 25 steps, and then, with its top image climbing and looser limits for the others, to 0.04 eV/Å or for 80 steps. A band that passes a resting place is split there. A top image that hasn't settled is then moved on its own, by BFGS. A hop is given up if its ends relax to other places, if over 0.12 eV/Å is left on its top image, or if an atom jumps over 2.2 Å between images. In a larger cell BFGS relaxes each form and saddle to 0.01 eV/Å or for 110 steps, with a saddle kept from moving along its unstable mode, or along its band if none is found. It counts as lost there if its fastest atom's distance to one of its 4 nearest neighbours changes by over 0.3 Å. Any band still running 120 minutes into the search is stopped, and so is any relaxation at 180 minutes. Fixed settings of the denser bands in PET-OMat: up to 12 hops that still have no saddle, and may decide the easiest path or the barrier that was asked for, get such bands from two starts, and keep the lower. Those have 7 to 35 images between their ends, whatever number the run has set, and springs of 5 eV/Å². FIRE moves them whole for up to 250 steps, and only then do their top images climb, by BFGS. They are given up 220 minutes into the search, and in this potential the search's other two limits on time are 180 minutes longer than usual. Within one search, any second potential only recalculates the energies, with no atom moved, and its figures aren't given here.", "The remaining notes are on the crystal's structure and ground state.", "In its magnetic order, a distortion shifts atoms by up to 0.01 Å, which is averaged out in the structure that is given.", "Without a U, the gap in r²SCAN of a compound with moments on an open d shell can be several times too narrow.", "The ground state leaves out spin–orbit coupling, which is strong on Ru, and can change or remove the moments, and with them the order and any gap."]}, "run_times": {"this_calculation": ["The learned potential PET-OMat, relaxations and nudged elastic bands for a vacancy's hops, then single points of the smaller cell in MACE-MPA-0 (127 atoms, at least 15 paths, minima and saddles relaxed again with 255 atoms): 4.3 h on 16 vCPUs (AMD EPYC)."]}}